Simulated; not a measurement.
{"formula": "KNaTe", "space_group": "Pnma", "property": "point defect", "of": {"defect": "Te vacancy"}, "method": {"name": "r²SCAN+rVV10 supercell at one k-point, searched from several starting structures in PBEsol, corrected for its size, and set against HSE06's band edges", "program": "VASP 6.6.1, with our DFT code for the band edges and the permittivity, and pydefect 0.10.1 for the correction", "known_error": "Seven anion vacancies' levels were 0.6 eV from measured ones on average; formation energies were 0.5 eV off for Schottky and Frenkel pairs, nearly all in halides, and a like calculation of neutral oxygen vacancies was 0.8 eV off."}, "notes": ["Charges from +2 to 0 were calculated, in a supercell of 48 atoms whose images lie 12.5 Å apart. There, at one k-point, VASP relaxed six defect structures with PBEsol, and then, with r²SCAN+rVV10, the best at each charge that the defect held. A relaxation stops, often at its first step in the second functional, once it is predicted to gain under 4 meV more in the first or 8 meV in the second, and that gain is counted. One that runs out of steps may have up to 50 meV left. The size correction (after Kumagai and Oba) uses a static permittivity of 7.4 to 8.1 by axis.", "The remaining notes are on the crystal's structure and ground state.", "The gap in r²SCAN+rVV10 is typically 20 to 30% too narrow, by our tests.", "With spin–orbit coupling a gap in r²SCAN+rVV10 is usually too narrow, so it needn't be nearer the real one than the gap without."], "caution": "Some of these results are doubtful; see the notes after them.", "values": {"host_band_gap_eV": 2.89, "stable_charges": [2, 1, 0], "further_charges_may_be_stable": true, "transition_levels": [{"charges": "+2/+1", "above_valence_band_eV": 1.06, "below_conduction_band_eV": 1.84}, {"charges": "+1/0", "above_valence_band_eV": 2.1, "below_conduction_band_eV": 0.8}], "formation_energy_with_fermi_level_at_valence_band_top_eV": {"+2": -2.4, "+1": -1.34, "0": 0.76}, "formation_energy_with_fermi_level_in_mid_gap_eV": 0.11, "growth_for_these_energies": {"favours_the_defect": "most", "chemical_potentials_from_elements_at_0_K_eV": {"Te": -3.62}, "in_equilibrium_with": ["elemental K", "elemental Na"]}, "opposite_growth": {"chemical_potentials_from_elements_at_0_K_eV": {"Te": -0.18}, "in_equilibrium_with": ["solid Na₂Te from the Materials Project", "solid K₂Te₃ from the Materials Project"], "adds_to_formation_energy_eV": 3.44}, "unpaired_electrons": {"+2": 0, "+1": 1, "0": 0}, "capture_of_a_carrier": {"charge_before": 2, "captures": "electron", "zero_phonon_line_eV": 1.84, "relaxation_energy_eV": 0.57, "mean_phonon_energy_meV": 16, "huang_rhys_factor": 35.5, "classical_barrier_to_nonradiative_capture_eV": 0.71, "emission_peak_if_radiative_eV": 1.27, "emission_width_at_300_K_eV": 0.41}}, "structure": {"cell": {"a": 8.491, "b": 5.106, "c": 9.186}, "sites": [["K", "4c", 0.0113, 0.25, 0.1892], ["Na", "4c", 0.1473, 0.25, 0.5747], ["Te", "4c", 0.2767, 0.25, 0.8952]], "relaxed_in": "r²SCAN+rVV10", "starting_structure": "a measured one from the Crystallography Open Database"}, "ground_state": {"method": "r²SCAN+rVV10", "program": "our DFT code", "energy_above_hull_meV_per_atom": 0, "magnetic_order": "none"}, "notes_on_the_results": {"notes": ["Aligned by the mean electrostatic potential, HSE06's valence-band top lies 0.27 eV below r²SCAN+rVV10's, and its conduction-band bottom 0.04 eV below r²SCAN+rVV10's, whose gap is 2.66 eV with the supercell's settings. These values leave out spin–orbit coupling, which narrows the ground state's gap by 0.20 eV. Unless it is said below, a deep level stays put while those edges move, so its depth changes by that edge's shift.", "At a charge of +2, its 4 nearest Na (at first 3.11 to 3.16 Å away) move about 0.4 Å outwards, and its 5 nearest K (at first 3.52 to 3.65 Å away) move about 0.25 Å outwards. At a charge of +1, with one unpaired electron and 48% of the atoms' spin on five K and two Te, its 4 nearest Na (at first 3.11 to 3.16 Å away) move about 0.1 Å outwards, and its 5 nearest K (at first 3.52 to 3.65 Å away) move about 0.15 Å outwards. At a charge of 0, its 4 nearest Na (at first 3.11 to 3.16 Å away) move about 0.1 Å inwards, and its 5 nearest K (at first 3.52 to 3.65 Å away) move about 0.1 Å outwards.", "At a charge of +2 the defect can capture an electron from the conduction-band bottom, which frees 1.84 eV. The atoms then move, by 3.5 amu^½ Å in mass-weighted distance, and give 0.57 eV to phonons, so the emission peaks at 1.27 eV. Of that relaxation, 0.22 eV is the correction for the cell's size, mostly for the ions' polarisation beyond it. The motion and its forces are only those within the cell. By the forces that set off that motion, the phonons' mean energy is 16 meV, and so the Huang–Rhys factor is 36. That makes the band 0.22 eV wide at half its height in the cold, and 0.41 eV at 300 K. The two states' parabolas cross 0.71 eV up, which is the classical barrier to capture without light. Any error in HSE06's gap passes into these energies. Stiff modes rule the phonons' mean energy, so the Huang–Rhys factor is a lower bound. In our tests in GaN, this method's emission peaks were 0.15 to 0.9 eV too low.", "No run was made at a negative charge, since the search stops where PBEsol shows no level of the defect's own for more electrons, so such a state isn't ruled out.", "With the Fermi level less than 1.34 eV above the valence-band top its energy is below zero, so it would form until it had pushed the Fermi level back.", "HSE06 often makes so wide a gap too narrow, by a few tenths of an eV or, in the widest, by over 2 eV, so levels may lie further from one edge or both than is given, and one just inside the true gap may be missed. The edges' error also passes into the formation energies of charged states, and of those with a shallow or localised carrier.", "The remaining notes are on the crystal's structure and ground state.", "An estimate puts this formula's other structure higher. It rests on a stored DFT result in our DFT code's r²SCAN, shifted by a fit to the scale of our DFT code's r²SCAN+rVV10. Only the shift depends on a structure that a learned potential relaxed."]}, "run_times": {"this_property": ["Our DFT code, r²SCAN single point, 2 runs (12 atoms): 6 s (24 k-points) and 15 s (90 k-points) on 4 vCPUs (Intel Xeon).", "Our DFT code, r²SCAN single point with band energies (12 atoms, 24 k-points, bands at 54 k-points): 7 s on 16 vCPUs (Intel Xeon).", "Our DFT code, r²SCAN single point with band energies, 2 runs (12 atoms, bands at 4 k-points): 9 s (24 k-points) and 12 s (54 k-points) on 4 vCPUs (Intel Xeon).", "Our DFT code, HSE06 single point (12 atoms, 45 k-points): 58 s on 16 vCPUs (Intel Xeon).", "Our DFT code, r²SCAN DFPT Γ-point phonons, permittivity and Born charges with their ground state (12 atoms, 54 k-points, 360-point k-mesh for the field's response in a reduced basis): 7.0 min on 16 vCPUs (Intel Xeon).", "pydefect, finite-size charge corrections, 8 runs: 2 to 3 s each on 4 vCPUs (AMD EPYC), summing to 17 s.", "Its runs, timed or not, include those on the perfect crystal, and any on an element, but not those behind its hull of competing phases."]}}